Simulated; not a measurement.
{"material": "amorphous H₃₈N₃₂Si₃₀ at 2.031 g/cm³", "family": "covalent amorphous films", "design": {"base": "Si", "second": "N", "second_percent": 32, "third": "H", "third_percent": 38, "fourth": null, "fourth_percent": 0, "packing": 81}, "nominal_atomic_percent": {"H": 38.0, "N": 32.0, "Si": 30.0}, "method": "One cell of this glass, which learned potentials quenched from the melt and DFT then relaxed. One cell's values scatter about the glass's. Springs hindered gas molecules from forming while it was hot, and where there is Si they also hinder any O from bonding to C or H. The density is an input. So fast a quench leaves far more dangling bonds than a real film has, and the composition may really crystallise or unmix. VASP then calculated the cells in r²SCAN+rVV10 at one k-point, without spin. A cell counts as relaxed if no force is over 0.15 eV/Å. A learned potential proposes how the ions follow a strain or a field, and directions in which it slides are pinned. That can leave one cell's modulus a fifth too high. The moduli are Voigt's averages, an upper bound. Neighbours are counted within 0.4 Å of the sum of their covalent radii but not across four-membered rings, and their means are over the atoms other than hydrogen. The mean bond length averages each kind of bond's median, and leaves out bonds to hydrogen. The formation energy is from the elements' crystals and molecules, whose runs had their own cutoff and k-meshes, with no correction. The electrons' responses are plain r²SCAN's. The spectrum is of independent electrons on a finer mesh, with the empty bands raised by HSE06's shift. The index is at 633 nm, from ε∞ in a finite field, with that spectrum's dispersion. A defect's absorption can pull a cell's index below √ε∞.", "check_against_measurements": {"summary": "Against measurements on deposited films, at their measured densities, this method's mean error, and its root-mean-square error in a change, were: Young's modulus 15% high and 31% (9 cases, and 4 with no value); index 31% high and 76% (10 cases, and 7 with no value); dielectric constant κ 4% low and 23% (13 cases, and 1 with no value). Over amorphous materials of all sorts, they were 1% high and 2% for 50 bond lengths, and 1% high and 13% for 53 coordination numbers. The index did no better than predicting no change. No formation energy or thermal conductivity was compared.", "properties": {"Young's modulus": {"bar": "missed, with an error in a change of 31%, against a bar of 22% and 143% for predicting no change", "least_change_taken_as_resolved": "37%"}, "dielectric constant κ": {"bar": "missed, with an error in a change of 23%, against a bar of 15% and 40% for predicting no change", "least_change_taken_as_resolved": "27%"}, "mean bond length": {"bar": "missed, with an error in a change of 2.7% among films, against a bar of 2% and 22% for predicting no change", "least_change_taken_as_resolved": "4%"}, "mean coordination number": {"bar": "missed, with an error in a change of 13% (15% among films), against a bar of 10% and 69% for predicting no change", "least_change_taken_as_resolved": "17%"}}, "failed": {"refractive index": "an error in a change of 76%, against a bar of 3.5% and 18% for predicting no change"}}, "atoms_in_the_cell": {"H": 52, "N": 44, "Si": 41}, "density_g_per_cm3": 2.031, "youngs_modulus_gpa": 66.321, "mean_coordination": 3.506, "mean_bond_length_angstrom": 1.74, "formation_energy_ev_per_atom": -0.616, "pressure_gpa": 1.565, "static_dielectric_constant": 5.292, "refractive_index": 1.822, "bulk_modulus_gpa": 51.912, "shear_modulus_gpa": 25.764, "electronic_dielectric_constant": 3.227, "hse06_gap_between_levels_at_gamma_ev": 3.916, "failures": [], "structure_from_the_learned_potential": {"cubic_cell_side_angstrom": 11.417, "positions_angstrom": {"H": [[10.321, 9.576, 3.514], [11.128, 1.538, 11.083], [3.126, 3.999, 10.386], [8.735, 10.82, 2.44], [10.579, 6.548, 7.951], [8.988, 0.629, 9.968], [0.476, 8.29, 9.381], [0.966, 1.558, 1.904], [2.674, 1.016, 0.292], [3.268, 8.824, 0.397], [0.816, 9.081, 2.803], [6.848, 0.43, 4.85], [10.962, 0.103, 9.147], [6.154, 9.526, 0.901], [2.364, 7.486, 3.101], [4.798, 6.888, 1.785], [1.45, 3.398, 0.547], [6.895, 11.282, 10.852], [0.551, 10.342, 11.123], [5.787, 4.212, 3.679], [8.694, 9.577, 10.031], [8.085, 5.496, 8.236], [4.825, 6.313, 4.364], [4.886, 1.006, 0.692], [4.305, 11.004, 9.877], [11.186, 11.134, 0.969], [4.064, 5.436, 6.238], [7.408, 6.258, 6.146], [10.746, 8.542, 0.468], [9.111, 6.255, 9.969], [0.862, 2.324, 7.22], [8.396, 1.327, 4.968], [1.641, 3.946, 3.058], [0.55, 4.552, 8.748], [6.327, 3.546, 7.373], [11.067, 4.328, 10.672], [8.794, 2.079, 2.87], [6.269, 8.186, 5.401], [3.836, 3.338, 4.784], [0.29, 10.404, 4.65], [4.252, 2.269, 9.491], [2.335, 3.58, 8.54], [9.273, 2.666, 7.841], [4.492, 4.195, 8.271], [10.986, 2.521, 8.939], [11.033, 0.793, 3.311], [9.774, 3.459, 4.081], [2.773, 6.819, 5.294], [0.453, 5.654, 4.197], [2.204, 0.415, 9.817], [1.646, 4.811, 6.558], [6.162, 10.053, 6.048]], "N": [[2.449, 8.512, 0.912], [3.427, 2.147, 2.483], [7.401, 6.262, 3.854], [8.244, 8.12, 7.876], [11.186, 5.079, 1.719], [10.783, 9.463, 6.967], [9.87, 7.108, 3.048], [1.635, 1.845, 4.784], [0.473, 7.946, 4.985], [2.073, 8.52, 7.216], [6.889, 7.657, 10.282], [11.195, 7.634, 0.543], [1.829, 1.296, 9.478], [2.798, 6.105, 8.568], [5.331, 10.481, 3.2], [6.433, 9.997, 8.67], [1.386, 8.32, 9.835], [8.967, 8.292, 5.278], [0.562, 10.579, 0.689], [6.983, 4.957, 10.98], [4.101, 10.556, 7.298], [6.884, 2.299, 9.622], [10.775, 3.296, 4.083], [8.466, 10.79, 6.823], [10.672, 0.903, 5.856], [5.683, 6.531, 8.085], [6.142, 1.838, 2.784], [1.572, 11.179, 6.663], [0.093, 6.72, 7.588], [2.597, 10.926, 2.505], [4.526, 6.118, 10.708], [4.215, 0.691, 4.786], [8.654, 6.591, 0.988], [7.419, 8.568, 2.949], [7.782, 2.118, 0.501], [5.37, 6.052, 1.87], [3.342, 1.862, 7.077], [6.096, 0.962, 7.164], [7.822, 11.189, 2.184], [8.548, 2.13, 7.381], [5.289, 3.482, 0.557], [4.156, 8.471, 9.293], [1.716, 5.886, 11.243], [3.031, 9.41, 4.843]], "Si": [[3.031, 5.44, 10.285], [1.22, 5.441, 7.812], [1.594, 9.736, 1.767], [5.801, 0.574, 3.887], [7.428, 7.88, 4.574], [0.443, 8.129, 6.695], [7.963, 6.345, 10.876], [7.708, 1.045, 10.548], [0.114, 1.365, 9.67], [7.711, 1.495, 2.093], [7.615, 8.901, 9.299], [5.469, 5.185, 0.425], [6.793, 3.261, 11.064], [8.195, 7.08, 2.537], [2.325, 1.041, 1.703], [1.768, 1.462, 6.477], [2.997, 2.294, 8.73], [6.65, 9.89, 2.237], [10.334, 6.553, 1.527], [5.341, 7.215, 9.653], [2.614, 7.959, 8.726], [4.359, 5.518, 7.662], [3.215, 2.158, 4.185], [3.704, 10.551, 3.761], [6.927, 2.318, 7.903], [7.372, 6.594, 7.56], [4.913, 2.175, 1.6], [9.009, 0.947, 6.236], [1.362, 7.567, 11.381], [2.158, 7.881, 4.488], [9.092, 9.16, 6.742], [4.493, 0.71, 6.634], [11.342, 1.719, 4.414], [10.347, 8.258, 4.178], [6.792, 10.772, 7.151], [2.732, 9.928, 6.495], [4.726, 10.043, 8.842], [5.826, 5.662, 3.503], [0.308, 4.518, 3.3], [0.639, 4.596, 0.32], [0.039, 10.795, 6.028]]}}, "structure_relaxed_by_dft": {"cubic_cell_side_angstrom": 11.417, "positions_angstrom": {"H": [[10.339, 9.856, 3.708], [11.13, 1.533, 10.919], [3.009, 3.839, 10.945], [8.657, 10.795, 2.453], [10.8, 6.221, 7.616], [8.969, 0.542, 9.952], [0.709, 7.681, 9.293], [0.979, 1.761, 1.886], [2.652, 1.113, 0.271], [3.193, 9.128, 0.321], [0.794, 9.06, 2.808], [6.857, 0.419, 4.824], [11.002, 10.893, 9.615], [6.019, 9.647, 0.813], [2.464, 7.611, 3.057], [4.761, 6.934, 1.576], [1.86, 3.874, 1.895], [6.836, 11.286, 10.857], [0.121, 10.452, 11.363], [5.733, 4.314, 3.531], [8.673, 9.47, 10.036], [8.3, 5.532, 8.117], [4.855, 6.509, 4.143], [4.898, 0.996, 0.726], [4.342, 10.929, 9.927], [11.052, 11.288, 1.302], [4.644, 5.172, 5.909], [7.558, 6.222, 6.016], [10.724, 8.403, 11.361], [9.136, 6.202, 9.9], [0.784, 2.37, 7.259], [8.335, 1.399, 4.97], [1.244, 4.871, 4.106], [0.312, 4.581, 8.79], [6.367, 3.616, 7.403], [0.405, 3.802, 11.381], [8.858, 2.036, 2.845], [6.237, 8.143, 5.382], [3.89, 3.436, 4.786], [0.473, 10.438, 4.585], [4.166, 2.009, 9.676], [2.024, 3.154, 9.078], [9.315, 2.628, 7.884], [4.396, 4.202, 8.079], [10.904, 1.619, 8.57], [11.198, 0.818, 3.245], [9.63, 3.237, 4.08], [2.792, 6.919, 5.304], [10.374, 5.734, 4.495], [2.176, 11.2, 9.516], [1.832, 4.313, 7.108], [6.154, 10.081, 6.018]], "N": [[2.374, 8.763, 0.799], [3.459, 2.175, 2.498], [7.431, 6.316, 3.666], [8.221, 8.152, 7.772], [11.176, 5.342, 2.005], [10.785, 9.444, 6.816], [9.812, 7.556, 2.811], [1.649, 2.0, 4.791], [0.468, 7.957, 4.892], [2.004, 8.709, 7.19], [6.847, 7.578, 10.152], [11.251, 7.625, 0.33], [1.831, 0.735, 9.45], [3.051, 6.34, 7.77], [5.247, 10.605, 3.143], [6.476, 10.054, 8.642], [1.615, 7.903, 9.711], [8.913, 8.352, 5.175], [0.383, 10.759, 0.872], [6.986, 4.945, 10.917], [4.106, 10.628, 7.313], [6.926, 2.286, 9.602], [10.647, 3.266, 4.076], [8.467, 10.826, 6.756], [10.662, 0.879, 5.733], [5.814, 6.42, 7.926], [6.174, 1.894, 2.793], [1.576, 11.297, 6.589], [0.318, 6.612, 7.527], [2.495, 11.036, 2.53], [4.441, 5.921, 10.437], [4.205, 0.791, 4.819], [8.654, 6.683, 0.873], [7.225, 8.625, 2.88], [7.788, 2.098, 0.479], [5.337, 6.101, 1.67], [3.301, 1.899, 7.213], [6.107, 1.018, 7.142], [7.775, 11.204, 2.147], [8.586, 2.147, 7.37], [5.331, 3.468, 0.532], [4.263, 8.43, 9.117], [1.935, 5.918, 0.263], [3.025, 9.505, 4.829]], "Si": [[2.793, 5.188, 10.315], [1.519, 5.323, 8.167], [1.49, 9.836, 1.787], [5.783, 0.64, 3.899], [7.378, 7.89, 4.499], [0.485, 8.065, 6.651], [7.959, 6.331, 10.778], [7.696, 1.012, 10.533], [0.124, 0.864, 9.663], [7.727, 1.512, 2.082], [7.59, 8.859, 9.232], [5.391, 5.17, 0.249], [6.823, 3.259, 11.036], [8.157, 7.259, 2.382], [2.296, 1.145, 1.689], [1.747, 1.585, 6.503], [2.891, 1.991, 8.939], [6.528, 9.974, 2.164], [10.343, 6.732, 1.444], [5.311, 7.061, 9.459], [2.775, 7.852, 8.454], [4.456, 5.489, 7.339], [3.234, 2.267, 4.194], [3.644, 10.658, 3.746], [6.961, 2.363, 7.887], [7.472, 6.56, 7.445], [4.934, 2.2, 1.597], [9.025, 0.981, 6.197], [1.501, 7.532, 11.368], [2.178, 7.954, 4.461], [9.087, 9.185, 6.662], [4.472, 0.798, 6.689], [11.384, 1.761, 4.361], [10.34, 8.436, 4.137], [6.797, 10.813, 7.117], [2.725, 10.037, 6.481], [4.766, 10.028, 8.827], [5.824, 5.765, 3.306], [11.235, 4.852, 3.702], [1.011, 4.677, 1.004], [0.081, 10.801, 5.943]]}}, "run_times": ["melt and quenches on learned NEPs in LAMMPS, and an anneal on PET-MAD-S 1.6, 6 runs (134 to 137 atoms): 7,735 to 9,800 s each on 4 vCPUs (AMD EPYC).", "r²SCAN+rVV10 relaxation in VASP, 6 runs (134 to 137 atoms): 1,098 to 2,842 s each on 16 vCPUs (AMD EPYC).", "r²SCAN response to a field in VASP, 4 runs (135 to 137 atoms): 641 to 1,452 s each on 16 vCPUs (AMD EPYC, Intel Xeon).", "r²SCAN+rVV10 force constants in VASP, 4 runs (135 to 137 atoms): 590 to 1,271 s each on 16 vCPUs (AMD EPYC, Intel Xeon).", "r²SCAN+rVV10 elastic constants in VASP, 6 runs (134 to 137 atoms): 791 to 1,613 s each on 16 vCPUs (AMD EPYC, Intel Xeon).", "HSE06 levels in VASP, 4 runs (135 to 137 atoms): 125 to 250 s each on 16 vCPUs (AMD EPYC, Intel Xeon).", "r²SCAN optical spectrum in VASP, 4 runs (135 to 137 atoms): 370 to 720 s each on 16 vCPUs (AMD EPYC, Intel Xeon)."]}